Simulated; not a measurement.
{"material": "amorphous Sc₀.₆Ti₀.₄O₁.₇ on monolayer MoS₂", "family": "amorphous insulators on monolayer channels", "design": {"channel": "MoS2", "host": "Sc", "guest": "Ti", "share": 0.4, "nitrogen": 0}, "what": "one periodic stack of amorphous Sc₀.₆Ti₀.₄O₁.₇ and monolayer MoS₂, with two interfaces", "formula": "Mo12Sc26Ti17H8O77S24", "method": "A stack is periodic, with one perfect trigonal prismatic sheet of 12 formula units between the two faces of a film of the insulator. The film was melted and quenched alone by the learned potential PET-MAD, with every mass set to 25 u, and four hydrogens on each face, which extra anions balance (two H₂O in an oxide). Restraints kept it within 21 Å, the anions apart, and each hydrogen on an anion near its face. That potential, with D3's dispersion, laid the sheet on the film and set the stack's height. Then r²SCAN+rVV10 relaxed its atoms for up to about eight steps at Γ, and r²SCAN at one other k-point lined up the sheet and the film's middle by the potentials at their atoms. The insulator's edges are medians over 6 cells of the glass alone, which PET-MAD quenched and r²SCAN relaxed. They are from PBE0 with 1/ε∞ of exact exchange, in one snapshot of PET-MAD's zero-point and 300 K vibrations. The sheet is cut from the 2H crystal, as r²SCAN+rVV10 relaxes that. Its edges are the free sheet's in HSE06, each moved as spin–orbit coupling moves r²SCAN's. The code is our DFT code, but for the crystal, the spin–orbit shifts and the glass's ε∞, which are VASP's.", "check_against_measurements": {"summary": "This method failed its check, against 20 barriers for holes by photoemission on MoS₂ and WS₂ of one or more layers. A change of insulator was 1.31 eV off (root mean square), where 0.5 was allowed and predicting no change gives 1.28. The values were 1.0 eV off, and the worst, one each of TiO₂ and ZnO, 2.5 eV. Three changes of channel on silica were 0.95 eV off, against 0.57. Six conduction edges by internal photoemission were from 0.4 eV too low to 1.4 eV too high. These figures are from before hydrogen was tethered to the anions in the melt. The channel's gap, which the barrier for electrons subtracts, is unchecked, as are the density, the permittivity and the bonds.", "properties": {}}, "caveats": ["The barriers rest on the dipoles of the film's faces, which the potential and the assumed amount of hydrogen set, and the standard errors leave that out. The potential feels no long-range field, and nothing keeps a film unpolarised. So a stack's barriers are for the film's middle, between faces whose own can differ by 2 eV. An insulator that is grown on a sheet may meet it quite differently, and its screening of the sheet's gap isn't included.", "A stack has a gap if r²SCAN gives it over 0.3 eV at its one k-point. The others are averaged in, and the mean is unsound if they are the majority.", "By our own rule, a cell is partly crystallised if its cations' strongest Bragg peak is over half a perfect crystal's. Glassy ones have 0.15 to 0.4 of it, and some lie between.", "The hybrid's gaps of these glasses can miss those of real films by about 2 eV either way. Silica's is 9.9 eV against a measured 8.9 (Afanas'ev and Stesmans, 2000).", "The quick quench leaves defects in some films, such as molecules of water, or silicon with under four anions."], "this_stack": {"electron_barrier_ev": 1.719, "hole_barrier_ev": 1.426, "r2scan_gap_at_one_k_point_ev": 2.13}, "mean_of_all_stacks": {"electron_barrier_ev": 1.557, "hole_barrier_ev": 1.588, "percent_with_a_gap": 100.0}, "partly_crystallised": false, "strongest_bragg_peak_of_the_cations": 0.319, "closest_pair_across_without_hydrogen": {"atoms": "S–O", "angstrom": 3.04}, "hydrogens_on_no_anion": 0, "oxygens_with_two_or_more_hydrogens": 0, "quench_ps": 14.1, "structure_from_learned_potential": {"lattice_angstrom": [[11.0, 0.0, 0.0], [-5.5, 9.526, 0.0], [0.0, 0.0, 23.644]], "sites_fractional": [["Mo", 0.1633, 0.6537, 0.064], ["S", 0.8323, 0.3232, 0.9975], ["S", 0.8324, 0.3239, 0.129], ["Mo", 0.3316, 0.9902, 0.0639], ["S", 0.999, 0.6566, 0.9972], ["S", 0.9975, 0.656, 0.1293], ["Mo", 0.1657, 0.1564, 0.0637], ["S", 0.832, 0.823, 0.9977], ["S", 0.8324, 0.8233, 0.1292], ["Mo", 0.3318, 0.4892, 0.0636], ["S", 0.9992, 0.156, 0.9984], ["S", 0.9986, 0.1566, 0.1292], ["Mo", 0.5009, 0.8228, 0.0645], ["S", 0.1657, 0.4894, 0.9976], ["S", 0.1644, 0.488, 0.1293], ["Mo", 0.4987, 0.3244, 0.0632], ["S", 0.1652, 0.9899, 0.998], ["S", 0.1646, 0.9895, 0.1295], ["Mo", 0.6656, 0.6562, 0.0636], ["S", 0.3317, 0.3231, 0.9977], ["S", 0.3321, 0.3234, 0.1293], ["Mo", 0.8322, 0.9894, 0.0635], ["S", 0.4992, 0.6565, 0.9982], ["S", 0.4992, 0.6556, 0.1298], ["Mo", 0.6662, 0.1567, 0.0634], ["S", 0.3326, 0.8204, 0.0003], ["S", 0.3318, 0.8231, 0.1293], ["Mo", 0.832, 0.4899, 0.0631], ["S", 0.4987, 0.1568, 0.9979], ["S", 0.4993, 0.159, 0.1283], ["Mo", 0.9985, 0.8229, 0.0634], ["S", 0.6653, 0.4902, 0.9976], ["S", 0.6661, 0.4902, 0.1291], ["Mo", 0.9989, 0.323, 0.0633], ["S", 0.6653, 0.9894, 0.998], ["S", 0.6673, 0.9911, 0.1296], ["Sc", 0.4047, 0.1414, 0.5191], ["Sc", 0.391, 0.8528, 0.2855], ["Ti", 0.1302, 0.41, 0.3946], ["O", 0.3767, 0.4385, 0.6964], ["O", 0.8512, 0.3111, 0.6713], ["O", 0.9204, 0.2679, 0.3984], ["O", 0.7116, 0.5381, 0.4629], ["O", 0.8801, 0.4459, 0.8093], ["O", 0.6166, 0.7507, 0.75], ["Ti", 0.1042, 0.5796, 0.3071], ["O", 0.2955, 0.2517, 0.5795], ["O", 0.2298, 0.6869, 0.857], ["O", 0.3182, 0.0165, 0.5857], ["O", 0.3354, 0.9714, 0.893], ["O", 0.7738, 0.2756, 0.5592], ["Sc", 0.8963, 0.0749, 0.4214], ["Sc", 0.6148, 0.709, 0.5988], ["O", 0.7413, 0.934, 0.8425], ["O", 0.2987, 0.7171, 0.517], ["O", 0.4043, 0.9531, 0.364], ["O", 0.3366, 0.875, 0.6821], ["O", 0.5302, 0.9637, 0.5766], ["O", 0.8737, 0.1186, 0.7565], ["O", 0.562, 0.3438, 0.5372], ["O", 0.087, 0.1139, 0.6906], ["Ti", 0.5624, 0.7537, 0.378], ["Sc", 0.7674, 0.6992, 0.726], ["Sc", 0.1214, 0.9742, 0.7506], ["O", 0.2812, 0.6451, 0.7431], ["O", 0.7847, 0.7737, 0.6492], ["O", 0.5105, 0.0208, 0.2431], ["O", 0.1101, 0.4431, 0.483], ["O", 0.32, 0.0308, 0.7837], ["Sc", 0.8536, 0.3, 0.4791], ["Sc", 0.2539, 0.5052, 0.6502], ["O", 0.0918, 0.7779, 0.5439], ["O", 0.5331, 0.6134, 0.5175], ["O", 0.608, 0.6198, 0.3945], ["Ti", 0.9333, 0.0492, 0.811], ["Ti", 0.297, 0.5979, 0.8186], ["Ti", 0.5587, 0.939, 0.5018], ["Sc", 0.1398, 0.7138, 0.7077], ["O", 0.4502, 0.706, 0.6378], ["O", 0.3438, 0.1877, 0.6984], ["Ti", 0.0767, 0.9101, 0.4963], ["Ti", 0.4987, 0.3756, 0.6749], ["O", 0.1731, 0.7851, 0.312], ["Ti", 0.3087, 0.8856, 0.8258], ["O", 0.724, 0.3292, 0.4236], ["O", 0.1488, 0.4368, 0.3202], ["Ti", 0.222, 0.9076, 0.3708], ["O", 0.1166, 0.8145, 0.4353], ["O", 0.1203, 0.2306, 0.4099], ["Sc", 0.1032, 0.6401, 0.476], ["Ti", 0.3593, 0.5984, 0.4878], ["O", 0.702, 0.8729, 0.5345], ["O", 0.5868, 0.2525, 0.664], ["O", 0.1219, 0.7916, 0.7889], ["O", 0.9176, 0.8773, 0.7747], ["O", 0.9169, 0.5039, 0.5107], ["O", 0.4151, 0.3727, 0.3666], ["Sc", 0.6741, 0.0553, 0.7845], ["Ti", 0.7529, 0.4973, 0.5397], ["Sc", 0.4724, 0.806, 0.7103], ["O", 0.0656, 0.3315, 0.6036], ["Sc", 0.8319, 0.3646, 0.3495], ["O", 0.937, 0.4839, 0.2805], ["Sc", 0.4611, 0.0885, 0.7206], ["O", 0.702, 0.0795, 0.4592], ["Sc", 0.7189, 0.7276, 0.4699], ["O", 0.5001, 0.7684, 0.3114], ["Sc", 0.9416, 0.7542, 0.6102], ["O", 0.3376, 0.3703, 0.4787], ["O", 0.8228, 0.0661, 0.6168], ["O", 0.1242, 0.1229, 0.8026], ["O", 0.2095, 0.4028, 0.8221], ["Sc", 0.1475, 0.3084, 0.5299], ["O", 0.6335, 0.4754, 0.725], ["O", 0.8409, 0.5386, 0.612], ["Ti", 0.6458, 0.7444, 0.8255], ["O", 0.6343, 0.2077, 0.7747], ["O", 0.7447, 0.6507, 0.8255], ["O", 0.4678, 0.2352, 0.4321], ["Sc", 0.6757, 0.1414, 0.6245], ["O", 0.218, 0.0813, 0.4805], ["Sc", 0.7589, 0.381, 0.728], ["O", 0.1402, 0.6167, 0.6337], ["Ti", 0.8754, 0.0075, 0.5569], ["O", 0.3077, 0.4936, 0.5637], ["O", 0.0222, 0.9712, 0.5734], ["O", 0.7945, 0.6866, 0.545], ["O", 0.4699, 0.8972, 0.7951], ["Sc", 0.2237, 0.2892, 0.7449], ["Sc", 0.9655, 0.2037, 0.6771], ["Sc", 0.3056, 0.8289, 0.5937], ["O", 0.5136, 0.7842, 0.4537], ["O", 0.0941, 0.8656, 0.6717], ["Sc", 0.9503, 0.4342, 0.6028], ["O", 0.6703, 0.1735, 0.3299], ["O", 0.2208, 0.0674, 0.3615], ["O", 0.9224, 0.9116, 0.4671], ["O", 0.4675, 0.6455, 0.8502], ["Ti", 0.5948, 0.4306, 0.4041], ["O", 0.6112, 0.0173, 0.7007], ["O", 0.9075, 0.6141, 0.7301], ["O", 0.9429, 0.1552, 0.5064], ["O", 0.3136, 0.5664, 0.4126], ["Sc", 0.9263, 0.6462, 0.8134], ["Sc", 0.1998, 0.0769, 0.6309], ["Sc", 0.5663, 0.1233, 0.4071], ["O", 0.0494, 0.544, 0.3879], ["O", 0.2528, 0.6573, 0.248], ["O", 0.7049, 0.461, 0.3389], ["Ti", 0.4375, 0.4181, 0.5477], ["O", 0.5551, 0.5028, 0.6138], ["O", 0.4457, 0.0063, 0.4774], ["O", 0.9594, 0.1951, 0.8638], ["Ti", 0.2926, 0.2304, 0.4072], ["O", 0.7404, 0.8998, 0.3871], ["O", 0.1211, 0.3724, 0.7111], ["H", 0.5002, 0.0812, 0.2165], ["H", 0.2921, 0.5976, 0.2412], ["H", 0.6225, 0.1243, 0.2946], ["H", 0.7005, 0.5159, 0.3083], ["H", 0.1228, 0.3347, 0.8424], ["H", 0.328, 0.9127, 0.9249], ["H", 0.9539, 0.1776, 0.9039], ["H", 0.8661, 0.3771, 0.8374]]}, "structure_after_r2scan": {"lattice_angstrom": [[11.0, 0.0, 0.0], [-5.5, 9.526, 0.0], [0.0, 0.0, 23.644]], "sites_fractional": [["Mo", 0.1632, 0.6505, 0.0651], ["S", 0.8307, 0.3183, 0.9984], ["S", 0.8307, 0.3184, 0.1308], ["Mo", 0.3305, 0.9854, 0.0646], ["S", 0.9977, 0.6519, 0.9985], ["S", 0.9969, 0.6513, 0.131], ["Mo", 0.1645, 0.1519, 0.0647], ["S", 0.8309, 0.8183, 0.9985], ["S", 0.8308, 0.8184, 0.1308], ["Mo", 0.3304, 0.4851, 0.0646], ["S", 0.9974, 0.1514, 0.999], ["S", 0.9975, 0.1516, 0.1307], ["Mo", 0.4987, 0.8187, 0.0654], ["S", 0.1637, 0.4849, 0.9985], ["S", 0.1632, 0.4839, 0.1308], ["Mo", 0.4976, 0.3197, 0.0641], ["S", 0.1637, 0.9851, 0.9988], ["S", 0.1642, 0.9853, 0.1309], ["Mo", 0.6642, 0.6517, 0.0647], ["S", 0.3304, 0.3189, 0.9982], ["S", 0.3311, 0.3188, 0.1306], ["Mo", 0.8304, 0.9847, 0.0646], ["S", 0.4978, 0.6522, 0.9989], ["S", 0.4975, 0.6512, 0.1311], ["Mo", 0.6645, 0.1517, 0.0646], ["S", 0.3311, 0.8162, 0.0005], ["S", 0.3306, 0.8189, 0.1308], ["Mo", 0.8307, 0.485, 0.0645], ["S", 0.4979, 0.1523, 0.9986], ["S", 0.4976, 0.1538, 0.1295], ["Mo", 0.9976, 0.8185, 0.0648], ["S", 0.6647, 0.486, 0.9982], ["S", 0.6642, 0.485, 0.1306], ["Mo", 0.9973, 0.3184, 0.0646], ["S", 0.6638, 0.9847, 0.9985], ["S", 0.6653, 0.9859, 0.1311], ["Sc", 0.4077, 0.1491, 0.5199], ["Sc", 0.3912, 0.8524, 0.2863], ["Ti", 0.1327, 0.4102, 0.3942], ["O", 0.3766, 0.4396, 0.695], ["O", 0.8509, 0.3127, 0.6708], ["O", 0.9234, 0.2701, 0.3982], ["O", 0.7272, 0.5506, 0.4588], ["O", 0.884, 0.448, 0.8065], ["O", 0.6144, 0.752, 0.7509], ["Ti", 0.104, 0.5801, 0.3075], ["O", 0.3019, 0.2534, 0.5781], ["O", 0.2285, 0.6889, 0.8567], ["O", 0.3181, 0.0171, 0.5843], ["O", 0.3309, 0.9713, 0.8942], ["O", 0.7742, 0.2676, 0.5589], ["Sc", 0.8905, 0.071, 0.4214], ["Sc", 0.6162, 0.7148, 0.5975], ["O", 0.7411, 0.9356, 0.8425], ["O", 0.2925, 0.7131, 0.5189], ["O", 0.4041, 0.951, 0.3648], ["O", 0.3368, 0.8765, 0.682], ["O", 0.531, 0.9609, 0.5777], ["O", 0.8722, 0.1182, 0.7555], ["O", 0.5687, 0.3552, 0.5338], ["O", 0.0887, 0.1176, 0.69], ["Ti", 0.5428, 0.739, 0.381], ["Sc", 0.7638, 0.7001, 0.7257], ["Sc", 0.1189, 0.975, 0.7503], ["O", 0.2817, 0.6478, 0.7436], ["O", 0.7836, 0.7752, 0.6486], ["O", 0.5108, 0.0213, 0.2439], ["O", 0.1218, 0.449, 0.4805], ["O", 0.3169, 0.0304, 0.7833], ["Sc", 0.8521, 0.2978, 0.4792], ["Sc", 0.2532, 0.5065, 0.6494], ["O", 0.089, 0.777, 0.5436], ["O", 0.5349, 0.6179, 0.5161], ["O", 0.5944, 0.6095, 0.3964], ["Ti", 0.9316, 0.0503, 0.8105], ["Ti", 0.2969, 0.6005, 0.8188], ["Ti", 0.5632, 0.9435, 0.5025], ["Sc", 0.1409, 0.7159, 0.7079], ["O", 0.4494, 0.7069, 0.6375], ["O", 0.3442, 0.1894, 0.6985], ["Ti", 0.0808, 0.9146, 0.4966], ["Ti", 0.498, 0.3764, 0.6732], ["O", 0.1745, 0.7863, 0.3112], ["Ti", 0.307, 0.8867, 0.8262], ["O", 0.7239, 0.3291, 0.4234], ["O", 0.151, 0.4387, 0.3197], ["Ti", 0.2219, 0.9072, 0.3706], ["O", 0.1218, 0.8174, 0.4358], ["O", 0.1205, 0.2311, 0.4091], ["Sc", 0.1036, 0.6422, 0.4769], ["Ti", 0.3578, 0.5994, 0.4874], ["O", 0.7061, 0.8788, 0.5323], ["O", 0.5851, 0.2521, 0.6625], ["O", 0.1199, 0.7924, 0.7886], ["O", 0.9157, 0.8794, 0.7742], ["O", 0.919, 0.5004, 0.5111], ["O", 0.4149, 0.3685, 0.3646], ["Sc", 0.6739, 0.058, 0.7846], ["Ti", 0.7572, 0.5083, 0.5364], ["Sc", 0.4724, 0.8067, 0.7104], ["O", 0.0674, 0.334, 0.6023], ["Sc", 0.8319, 0.3629, 0.3492], ["O", 0.9368, 0.4833, 0.2808], ["Sc", 0.4599, 0.0893, 0.7209], ["O", 0.7048, 0.0812, 0.4569], ["Sc", 0.7242, 0.7362, 0.4662], ["O", 0.5029, 0.7706, 0.3127], ["Sc", 0.9423, 0.7568, 0.6103], ["O", 0.3389, 0.3748, 0.4775], ["O", 0.824, 0.0663, 0.6172], ["O", 0.1224, 0.1248, 0.802], ["O", 0.2093, 0.405, 0.8216], ["Sc", 0.1509, 0.3088, 0.5286], ["O", 0.6326, 0.4762, 0.7234], ["O", 0.8417, 0.5416, 0.6096], ["Ti", 0.6446, 0.7454, 0.8262], ["O", 0.634, 0.2102, 0.7738], ["O", 0.7427, 0.6505, 0.8239], ["O", 0.4685, 0.237, 0.4321], ["Sc", 0.675, 0.141, 0.6254], ["O", 0.221, 0.087, 0.4806], ["Sc", 0.759, 0.3838, 0.7273], ["O", 0.1392, 0.6172, 0.6342], ["Ti", 0.8783, 0.0113, 0.5572], ["O", 0.3095, 0.4938, 0.5634], ["O", 0.0253, 0.9749, 0.5729], ["O", 0.7968, 0.6951, 0.5437], ["O", 0.4687, 0.9008, 0.7956], ["Sc", 0.2252, 0.2923, 0.7449], ["Sc", 0.9667, 0.2063, 0.677], ["Sc", 0.306, 0.8296, 0.5939], ["O", 0.5045, 0.7872, 0.4559], ["O", 0.0961, 0.8691, 0.671], ["Sc", 0.9488, 0.4348, 0.602], ["O", 0.6744, 0.1686, 0.3308], ["O", 0.2204, 0.0662, 0.3607], ["O", 0.9295, 0.9163, 0.4656], ["O", 0.4671, 0.6493, 0.8519], ["Ti", 0.5955, 0.4303, 0.4043], ["O", 0.6108, 0.018, 0.7014], ["O", 0.9052, 0.618, 0.729], ["O", 0.9448, 0.1575, 0.5056], ["O", 0.3231, 0.5756, 0.4098], ["Sc", 0.925, 0.6467, 0.8122], ["Sc", 0.2021, 0.0794, 0.6308], ["Sc", 0.5659, 0.1225, 0.4072], ["O", 0.0518, 0.5456, 0.3875], ["O", 0.2564, 0.6571, 0.2487], ["O", 0.6998, 0.454, 0.3377], ["Ti", 0.4407, 0.4252, 0.5471], ["O", 0.5561, 0.5076, 0.6127], ["O", 0.4518, 0.014, 0.4791], ["O", 0.956, 0.2008, 0.862], ["Ti", 0.2923, 0.2295, 0.4064], ["O", 0.7294, 0.8819, 0.3963], ["O", 0.1223, 0.3753, 0.7108], ["H", 0.4997, 0.0856, 0.2198], ["H", 0.2943, 0.5954, 0.2442], ["H", 0.6257, 0.1211, 0.2954], ["H", 0.6901, 0.5016, 0.3054], ["H", 0.1212, 0.3367, 0.8413], ["H", 0.3301, 0.9117, 0.9247], ["H", 0.9495, 0.1859, 0.9023], ["H", 0.8813, 0.3795, 0.8327]]}, "definitions": "The barrier for holes is the channel's valence edge less the insulator's, and that for electrons is the insulator's conduction edge less the channel's. By our own rule, the glass's valence edge passes over one filled level for every 20 anions, which in oxides usually puts it 0.2 to 0.7 eV under the highest, and with nitrogen can put it further. Its conduction edge passes over up to as many empty levels that are spread over fewer than ten atoms.", "run_times": ["r²SCAN and HSE06 on the channel in our DFT code, 2 runs (3 to 12 atoms): 8 to 30 s each on 16 vCPUs (AMD EPYC, Intel Xeon).", "melt, quench and vibrations of the glass with PET-MAD, 6 runs (108 atoms): 1,281 to 2,616 s each on 4 vCPUs (AMD EPYC, Intel Xeon).", "r²SCAN relaxation of the glass in our DFT code, 6 runs (108 atoms): 129 to 663 s each on 16 vCPUs (AMD EPYC, Intel Xeon).", "levels of the glass in our DFT code, once with HSE06 and twice with dielectric-dependent PBE0, 6 runs (108 atoms): 391 to 522 s each on 16 vCPUs (AMD EPYC, Intel Xeon).", "melt and quench of the film with PET-MAD, 16 runs (128 atoms): 1,856 to 2,106 s each on 4 vCPUs (AMD EPYC).", "relaxation of the sheet on the film with PET-MAD and D3, 16 runs (164 atoms): 491 to 1,086 s each on 4 vCPUs (AMD EPYC).", "r²SCAN+rVV10 relaxation of the stack in our DFT code, 16 runs (164 atoms): 78 to 210 s each on 16 vCPUs (AMD EPYC, Intel Xeon)."]}